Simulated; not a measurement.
{"formula": "CaCo12B6", "space_group": "R-3m", "property": "electric field gradients and quadrupole couplings", "method": {"name": "r²SCAN", "program": "dft", "known_error": "In our tests on 74 crystals, none a known magnet or with a U, 83 quadrupole couplings lay typically 10% from the measured ones, but small ones can be far off, and in four salts with nearly degenerate d orbitals Fe's Mössbauer splittings were mostly 1.6 to 3 times too large."}, "notes": ["The gradients are for atoms at rest. Vzz is the tensor's principal value of largest size. A coupling is the size of eQVzz/h, for the isotope's tabulated quadrupole moment Q (Stone, IAEA, INDC(NDS)-0833, 2021). A site's number counts its element's sites in the structure's order.", "The gradients are those of the magnetic state, whose order, uneven filling of the orbitals or slight distortion can give a site a gradient or an asymmetry that the structure's symmetry forbids. Where it makes a site's atoms differ, the largest is given. An NQR line leaves out the hyperfine field of that order, which would split it.", "The remaining notes are on the crystal's structure and ground state.", "r²SCAN puts the magnetic metals Cr, Fe and Co too low in energy beside many of their compounds, so one that has been made can seem unstable, most of all where that element is among its competing phases.", "r²SCAN can give a metal moments that are too large, or that the real one lacks, and can choose the wrong order."], "caution": "Some of these results are doubtful; see the notes after them.", "structure": {"cell": {"a": 9.36, "c": 7.39}, "sites": [["Ca", "3a", 0, 0, 0], ["Co", "18g", 0.3679, 0, 0.5], ["Co", "18h", 0.0914, 0.9086, 0.3694], ["B", "18h", 0.1487, 0.8513, 0.6202]], "relaxed_in": "r²SCAN", "starting_structure": "a calculated one from the Open Quantum Materials Database"}, "values": {"sites": {"Ca": {"Vzz_1e21_V_per_m2": -0.43, "asymmetry": 0.0, "isotope": "43Ca", "quadrupole_coupling_size_MHz": 0.421, "highest_NQR_line_MHz": 0.09}, "Co1": {"Vzz_1e21_V_per_m2": -3.15, "asymmetry": 0.95, "isotope": "59Co", "quadrupole_coupling_size_MHz": 32.0, "highest_NQR_line_MHz": 6.19}, "Co2": {"Vzz_1e21_V_per_m2": -3.43, "asymmetry": 0.15, "isotope": "59Co", "quadrupole_coupling_size_MHz": 34.8, "highest_NQR_line_MHz": 7.45}, "B": {"Vzz_1e21_V_per_m2": 0.73, "asymmetry": 0.57, "Vzz_axis": "at 68° to its shortest bond (to Co)", "isotope": "11B", "quadrupole_coupling_size_MHz": 0.716, "highest_NQR_line_MHz": 0.377}}}, "ground_state": {"method": "r²SCAN", "program": "dft", "energy_above_hull_meV_per_atom": 33, "magnetic_order": "ferromagnetic", "kind_of_order_is_decided_in_this_method": false}, "notes_on_the_results": {"notes": ["By Löwdin's projections, B's p orbital along the axis of Vzz holds 0.91 electrons, and the two across it 0.96 each on average. These counts move charge from anions to cations, so they compare only between sites with like neighbours, and to about 0.03 electron. In our tests an imbalance of under 0.2 electron followed the gradient poorly.", "At Ca, Co1 and Co2, a coarser mesh of k-points may change the gradient by up to a quarter, or by 0.04 × 10²¹ V/m² where it is small.", "Where the asymmetry is near 1, Vzz's sign and axis say little.", "The remaining notes are on the crystal's structure and ground state.", "The magnetic order is undecided, since the lowest states are too close to rank with confidence."]}, "run_times": {"this_property": ["r²SCAN single point with electric field gradients, 2 runs (19 atoms, spin-polarised): 49 s (540 k-points) and 86 s (11×11×11 k-mesh) on 16 vCPUs (AMD EPYC).", "r²SCAN single point (19 atoms, 1,024 k-points, spin-polarised): 1.9 min on 16 vCPUs (AMD EPYC).", "Together these used 66 vCPU-minutes."]}}